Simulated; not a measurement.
{"formula": "Fe3Pd", "space_group": "P4/mmm", "property": "relaxed structure and formation energy", "method": {"name": "r²SCAN", "program": "dft", "known_error": "On magnetic metals in our tests, it missed measured formation enthalpies by 0.08 eV per atom and volumes by 2% on average. Its competing phases and elements may have used any of our builds. Put on one zero, their energies agreed within 0.13 meV per atom in nine of ten, but about one magnetic run in fifty ended in another state."}, "notes": ["A learned potential took the relaxation's first steps, and DFT finished it. No distortion of lower symmetry was looked for, except any that an order of spins or orbitals brings, so the crystal may be unstable against one.", "The hull is built from a list of measured and predicted phases of these elements, in the same method. Most of those were relaxed by a learned potential and then loosely by DFT, which in a few left the potential's cell as it was.", "In our tests the cohesive energies of 22 transition metals missed by 0.4 eV per atom on average, and a compound carries its elements' errors in proportion.", "The states at the Fermi level are averaged over about 0.1 eV.", "A label such as Fe1 counts that element's sites, in the structure's order.", "The formation energy is relative to ferromagnetic bcc Fe and fcc Pd (ferromagnetic in r²SCAN, unlike the real metal; the moments lower that metal by about 10 meV per Pd atom).", "r²SCAN puts the magnetic metals Cr, Fe and Co too low in energy beside many of their compounds, so one that has been made can seem unstable, most of all where that element is among its competing phases. In our tests, the formation energies of CoSb, Co₂P, Zr₂Co, HfCo₂, FeGe, FeSi and Cr₃Si lay about 0.1 to 0.2 eV per atom above measured ones, but those of Pt's alloys with Cr or Fe (CrPt₃, FePt, FePt₃ and Fe₃Pt) lay about as far below.", "r²SCAN can give a metal moments that are too large, or that the real one lacks, and can choose the wrong order."], "caution": "Some of these results are doubtful; see the notes after them.", "values": {"formation_energy_eV_per_atom": -0.048, "energy_above_hull_meV_per_atom": 22, "cohesive_energy_eV_per_atom": 4.57, "band_gap_eV": 0.0, "states_at_fermi_level_per_eV_per_atom": 0.76, "unenhanced_sommerfeld_coefficient_mJ_per_K2_per_mol_of_atoms": 1.79, "density_g_per_cm3": 8.88, "volume_Å3_per_atom": 12.81, "magnetic_order": "ferromagnetic", "kind_of_order_is_decided_in_this_method": true, "net_moment_μB_per_formula_unit": 9.12, "dimensions_of_bonding": 3, "is_polar": false, "nearest_neighbours_Å": {"Fe–Fe": 2.48, "Fe–Pd": 2.63}, "neighbours": {"Fe1": "12 Fe (8 at 2.48 and 4 at 2.92 Å) and 2 Pd at 3.00 Å", "Fe2": "9 Fe (4 at 2.48, 1 at 2.75 and 4 at 2.92 Å) and 4 Pd at 2.63 Å", "Pd": "10 Fe (8 at 2.63 and 2 at 3.00 Å) and 4 Pd at 2.92 Å"}, "lowest_mixture_of_other_formulas": [{"formula": "Fe", "share_of_atoms": 0.625}, {"formula": "FePd2", "space_group": "I4/mmm", "share_of_atoms": 0.375, "formation_energy_eV_per_atom": -0.161, "structure_is_from": "Alexandria"}], "energy_above_that_mixture_meV_per_atom": 12}, "measured": ["Measured on Fe3Pd (Pm-3m): volume 13.91 Å³/atom (diffraction)."], "structure": {"cell": {"a": 2.921, "c": 6.006}, "sites": [["Fe", "1a", 0, 0, 0], ["Fe", "2h", 0.5, 0.5, 0.2288], ["Pd", "1b", 0, 0, 0.5]], "relaxed_in": "r²SCAN", "before_relaxation": {"source": "a calculated one from the Alexandria database", "space_group": "Cmmm", "cell": {"a": 3.018, "b": 4.191, "c": 8.181}, "sites": [["Fe", "2a", 0, 0, 0], ["Fe", "4l", 0, 0.5, 0.2373], ["Pd", "2d", 0, 0, 0.5]]}}, "notes_on_the_results": {"notes": ["In a separate calculation of its elastic constants at 0 K, a strain lowered the structure's energy, so it came out mechanically unstable. These values are for it undistorted.", "The crystal's relaxation moved far from the starting structure.", "The crystal's relaxation began in space group Cmmm with 4 atoms in the primitive cell, and ended within 0.03 Å of the higher symmetry of space group P4/mmm.", "The crystal lies 22 meV per atom above another structure of this formula, one from our own calculations in space group P4/nmm. That structure has a formation energy of −0.070 eV per atom and 12.7 Å³ per atom, and is listed with 8 atoms in its primitive cell. On its own mesh of k-points, that structure's gap is zero in r²SCAN.", "Another structure of this formula, one from the Materials Project in space group Pm-3m, lies 67 meV per atom above the crystal."]}, "run_times": {"relaxation_and_ground_state": ["The learned potential PET-OMat, first guess at the structure, which DFT may not use (4 atoms): 8 s on 4 vCPUs (Intel Xeon).", "r²SCAN single point, 20 runs: from 6 s (4 atoms, 200 k-points, spin-polarised) to 28 s (8 atoms, 512 k-points, spin-polarised, light settings) on 4 vCPUs, summing to 5.5 min.", "r²SCAN single point, 6 runs (spin-polarised): from 8 s (8 atoms, 480 k-points, light settings) to 16 s (8 atoms, 2,048 k-points) on 16 vCPUs, summing to 70 s.", "r²SCAN relaxation, 9 runs (spin-polarised): from 12 s (4 atoms, 726 k-points, 6 steps) to 33 s (4 atoms, 4,096 k-points, 5 steps) on 16 vCPUs, summing to 3.6 min.", "r²SCAN single point (8 atoms, 484 k-points, spin-polarised, light settings): 98 s on 4 vCPUs (Intel Xeon).", "r²SCAN single point with band energies (4 atoms, 4,096 k-points, bands at 616 k-points, spin-polarised): 22 s on 16 vCPUs (AMD EPYC).", "Together these used 1.8 vCPU-hours."]}}